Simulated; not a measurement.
{"formula": "RaGeTeO6", "space_group": "P-6c2", "property": "refractive index and optical absorption", "method": {"name": "r²SCAN by independent particles, moved to HSE06's gap, without excitons, local fields, phonons or spin–orbit coupling", "program": "dft", "known_error": "In our tests on 54 crystals with direct gaps over 1.2 eV, it missed the refractive index measured below the gap by 3% on average, while Abbe numbers were about a quarter too high, and absorption near the edge was often only half the measured."}, "notes": ["If p, d or f levels of Te form a band edge, spin–orbit coupling mixes them, which can brighten a weak or forbidden transition, though not one that parity forbids, and can shrink the spread between polarisations.", "The remaining notes are on the crystal's structure and ground state.", "Nearly all the compounds of Ra from which the hull is built are copies of like elements' compounds, so a missing competing phase is likelier than usual.", "The gap in r²SCAN is typically 20 to 30% too narrow, by our tests."], "caution": "Some of these results are doubtful; see the notes after them.", "structure": {"cell": {"a": 5.125, "c": 12.038}, "sites": [["Ra", "2b", 0, 0, 0.25], ["Ge", "2c", "1/3", "2/3", 0], ["Te", "2e", "2/3", "1/3", 0], ["O", "12l", 0.0038, 0.3912, 0.0905]], "relaxed_in": "r²SCAN", "starting_structure": "a guess, made by putting other elements into another crystal's structure, with its cell estimated from like compounds, by learned potentials and a fit to DFT's volumes"}, "values": {"refractive_index_at_long_wavelengths": 1.8, "electronic_permittivity": 3.23, "refractive_index_at_589_nm": 1.82, "refractive_index_at_589_nm_by_polarisation": {"across c": 1.83, "along c": 1.81}, "birefringence_at_long_wavelengths": 0.019, "birefringence_at_589_nm": 0.021, "abbe_number": 48, "onset_of_direct_absorption_at_1_per_μm_eV": 5.31, "onset_above_band_gap_eV": 0.63, "onset_of_direct_absorption_at_10_per_μm_eV": 5.76, "direct_absorption_at_589_nm_per_μm": 0, "efficiency_of_an_ideal_solar_cell_0.5_μm_thick_by_direct_absorption_percent": 0.0}, "ground_state": {"method": "r²SCAN", "program": "dft", "energy_above_hull_meV_per_atom": 0, "magnetic_order": "none"}, "notes_on_the_results": {"notes": ["Every transition is moved up by 1.09 eV, which makes the least direct gap 5.03 eV, as in HSE06. The band gap in HSE06 is 4.68 eV, and without phonons nothing is absorbed between the two.", "The transition across r²SCAN's least direct gap, at Γ, is weak: its Kane energy 2|p|²/m is 0.03 eV, as a mean over polarisations (0.05 across c and 0.00 along c). That is summed over the 2 transitions within about 0.03 eV of the lowest. The first transition at that point whose mean Kane energy is 1 eV or more lies 0.22 eV higher.", "Some polarisation reaches 1 per μm at 5.25 eV, and at 5.40 eV all of them do, a spread of 0.15 eV. By axis, it is first reached at 5.40 eV across c and 5.25 eV along c.", "Up to 12 eV, the mean ε₂, smoothed by 0.1 eV, has peaks of 2.1 at 6.6 eV, 2.7 at 8.9 eV, 3.8 at 9.9 eV and 4.7 at 10.6 eV.", "Spin–orbit coupling, which is left out, narrows the least direct gap by 0.07 eV, and may move the onsets by as much.", "The onsets share the error of HSE06's gap. In our tests on crystals other than halides to which it gave 4 to 6 eV, HSE06 missed 14 measured band gaps by 0.4 eV on average, nearly always too narrow, and 28 edges of absorption by as much, either way."]}, "run_times": {"this_property": ["HSE06 single point with band energies (18 atoms, 32 k-points, bands at 3 k-points): 39 s on 32 vCPUs (Intel Xeon).", "r²SCAN single point with independent-particle optics, 2 runs (18 atoms, 108 k-points): 62 s (1 k-point for the optics, 43 empty bands) and 11 min (68 empty bands, k·p interpolation between the k-points) on 4 vCPUs (Intel Xeon).", "Together these used 67 vCPU-minutes."]}}